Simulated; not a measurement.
{"formula": "Ba16Nb5N19", "space_group": "P-1", "property": "band gap under pressure", "method": {"name": "r²SCAN, from cells of slightly less and more volume with the shape and atoms relaxed, at 0 K", "program": "dft", "known_error": "In our tests of r²SCAN on nine mostly stiff crystals without moments, the gap's dE/d ln V was on average 1.0 eV from the measured one and its dE/dP 7 meV per GPa, though a soft crystal's error per GPa can be many times that."}, "notes": ["The remaining notes are on the crystal's structure and ground state.", "The gap in r²SCAN is typically 20 to 30% too narrow, by our tests."], "caution": "Some of these results are doubtful; see the notes after them.", "values": {"gap_slope_with_pressure_meV_per_GPa": null, "gap_slope_with_log_volume_eV": null, "least_direct_gap_slope_with_log_volume_eV": null, "hydrostatic_bulk_modulus_GPa": 60.7}, "structure": {"cell": {"a": 11.016, "b": 11.509, "c": 14.323, "alpha": 104.01, "beta": 101.56, "gamma": 97.86}, "sites": [["Ba", "2i", 0.0076, 0.2327, 0.4191], ["Ba", "2i", 0.0309, 0.7743, 0.2862], ["Ba", "2i", 0.0622, 0.5273, 0.8884], ["Ba", "2i", 0.117, 0.8748, 0.0367], ["Ba", "2i", 0.128, 0.5096, 0.6326], ["Ba", "2i", 0.1297, 0.31, 0.2186], ["Ba", "2i", 0.1584, 0.9999, 0.8089], ["Ba", "2i", 0.1799, 0.0021, 0.5106], ["Ba", "2i", 0.2829, 0.6195, 0.1426], ["Ba", "2i", 0.3458, 0.3362, 0.4905], ["Ba", "2i", 0.3851, 0.1545, 0.1133], ["Ba", "2i", 0.3987, 0.8146, 0.6385], ["Ba", "2i", 0.4177, 0.5167, 0.8949], ["Ba", "2i", 0.4538, 0.8481, 0.3826], ["Ba", "2i", 0.454, 0.4563, 0.3026], ["Ba", "2i", 0.4877, 0.8744, 0.1096], ["Nb", "2i", 0.186, 0.291, 0.9749], ["Nb", "2i", 0.217, 0.5974, 0.4172], ["Nb", "2i", 0.2698, 0.0588, 0.3065], ["Nb", "2i", 0.2836, 0.7546, 0.8546], ["Nb", "2i", 0.2957, 0.2399, 0.7208], ["N", "2i", 0.0283, 0.3485, 0.9755], ["N", "2i", 0.0937, 0.0254, 0.3154], ["N", "2i", 0.1084, 0.7468, 0.7878], ["N", "2i", 0.1319, 0.4501, 0.442], ["N", "2i", 0.149, 0.1306, 0.9911], ["N", "2i", 0.156, 0.5757, 0.2731], ["N", "2i", 0.1721, 0.2519, 0.6058], ["N", "2i", 0.1782, 0.7499, 0.4896], ["N", "2i", 0.2209, 0.2797, 0.8399], ["N", "2i", 0.2905, 0.6849, 0.9682], ["N", "2i", 0.3129, 0.934, 0.2045], ["N", "2i", 0.32, 0.0739, 0.6934], ["N", "2i", 0.3273, 0.387, 0.0856], ["N", "2i", 0.3248, 0.2222, 0.2913], ["N", "2i", 0.3642, 0.6538, 0.7627], ["N", "2i", 0.3705, 0.0647, 0.4371], ["N", "2i", 0.3736, 0.9215, 0.9031], ["N", "2i", 0.3984, 0.6097, 0.4651], ["N", "2i", 0.4625, 0.3389, 0.7461]], "relaxed_in": "r²SCAN", "starting_structure": "a measured one from the Crystallography Open Database"}, "ground_state": {"method": "r²SCAN", "program": "dft", "energy_above_hull_meV_per_atom": 0, "band_gap_eV": 2.18, "magnetic_order": "none"}, "notes_on_the_results": {"notes": ["With 2% less and more volume (steps of 0.02 in ln V), and the shape and atoms relaxed, the pressure changes by +1.27 and −1.16 GPa, which is a bulk modulus of 60.7 GPa. Each 1% of volume changes a by 0.30%, b by 0.33% and c by 0.37%, and the angles too.", "The r²SCAN gap changes by +27 meV when squeezed and by −43 meV when stretched. Those make no single slope. The squeezed side alone gives a dE/d ln V of −1.35 eV and the stretched side −2.17, and neither counts as a result.", "The least direct gap changes by +37 meV when squeezed and by −86 meV when stretched. Those make no single slope. The squeezed side alone gives a dE/d ln V of −1.87 eV and the stretched side −4.30, and neither counts as a result."]}, "run_times": {"this_property": ["r²SCAN relaxation in a fixed cell, 11 runs (80 atoms, 30 k-points): from 2.4 min to 9.0 min (both of those: 6 steps) on 16 vCPUs, summing to 51 min.", "r²SCAN single point with band energies, 3 runs (80 atoms, 8 k-points, bands at 30 k-points): 49 s to 1.9 min each on 16 vCPUs, summing to 3.6 min.", "Together these used 15 vCPU-hours."]}}